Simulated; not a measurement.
{"formula": "SrPd", "space_group": "Cmcm", "property": "Raman spectrum", "method": {"name": "harmonic modes at Γ, from force constants by perturbation theory in r²SCAN", "program": "The DFT code, with our own scripts for the modes and their symmetries", "known_error": "In our tests on 8 metals, half of 23 measured Raman lines were met within 2.1%, but three were 13 to 15% off."}, "notes": ["The lines' areas aren't calculated.", "The k-points can move a metal's low modes far: in our tests a denser mesh raised one by half in one metal, and made a large imaginary one real in another."], "caution": "Some of these results are doubtful; see the notes after them.", "values": {"lines_allowed_by_symmetry": 6, "strongest_line_cm-1": null, "strongest_line_percent_of_area": null, "strongest_line_efficiency_1e-9_per_cm_per_sr": null, "total_efficiency_1e-9_per_cm_per_sr": null, "lines": [{"frequency_cm-1": 80, "symmetry": "B1g", "kinetic_energy_and_motion": "Pd 88%"}, {"frequency_cm-1": 100, "symmetry": "Ag", "kinetic_energy_and_motion": "Pd 94%"}, {"frequency_cm-1": 101, "symmetry": "B3g", "kinetic_energy_and_motion": "Sr 81%, Pd 19%"}, {"frequency_cm-1": 109, "symmetry": "B1g", "kinetic_energy_and_motion": "Sr 88%"}, {"frequency_cm-1": 139, "symmetry": "Ag", "kinetic_energy_and_motion": "Sr 94%"}, {"frequency_cm-1": 142, "symmetry": "B3g", "kinetic_energy_and_motion": "Pd 81%, Sr 19%"}], "optical_modes_by_where_symmetry_allows_them": {"Raman": "2Ag + 2B1g + 2B3g", "infrared": "B1u + B2u + B3u"}}, "structure": {"cell": {"a": 4.244, "b": 11.335, "c": 4.514}, "sites": [["Sr", "4c", 0, 0.139, 0.25], ["Pd", "4c", 0, 0.429, 0.25]], "relaxed_in": "r²SCAN", "starting_structure": "a calculated one from the Materials Project"}, "ground_state": {"method": "r²SCAN", "program": "dft", "energy_above_hull_meV_per_atom": 0, "magnetic_order": "none"}, "notes_on_the_results": {"notes": ["In r²SCAN the crystal has no gap, so any laser would be in resonance.", "A separate calculation of its harmonic spectrum, by frozen waves, found no imaginary mode at its own wavevectors."]}, "run_times": {"this_property": ["r²SCAN DFPT Γ-point phonons with their ground state (4 atoms, 1,944 k-points): 4.2 min on 16 vCPUs (AMD EPYC)."]}}